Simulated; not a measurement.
{"formula": "ZnZr4N3", "space_group": "P6_3/mmc", "property": "band gap", "method": {"name": "HSE06, without phonons or spin–orbit coupling", "program": "dft", "known_error": "In our tests HSE06 closed several narrow gaps, of up to 0.3 eV, and an optical one of 0.75 eV. A zero can also be false where the real crystal has a lower symmetry."}, "notes": ["The calculation keeps the crystal's symmetry, so it could miss a gap that needs orbitals or charges to order, or atoms to pair."], "structure": {"cell": {"a": 3.258, "c": 24.582}, "sites": [["Zn", "2c", "1/3", "2/3", 0.25], ["Zr", "4e", 0, 0, 0.1584], ["Zr", "4f", "1/3", "2/3", 0.0554], ["N", "2a", 0, 0, 0], ["N", "4f", "1/3", "2/3", 0.6074]], "relaxed_in": "r²SCAN", "starting_structure": "a calculated one from the Open Quantum Materials Database"}, "values": {"band_gap_eV": 0.0}, "ground_state": {"method": "r²SCAN", "program": "dft", "energy_above_hull_meV_per_atom": 62, "band_gap_eV": 0.0, "magnetic_order": "none"}, "run_times": {"this_property": ["HSE06 single point with band energies (16 atoms, 128 k-points, bands at 7 k-points): 4.3 min on 16 vCPUs (Intel Xeon)."]}}